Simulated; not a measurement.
{"formula": "AgCrOF4", "space_group": "P-1", "property": "Bader charges", "method": {"name": "r²SCAN+U (U = 1 eV on Cr), with Bader's analysis of the density", "program": "our DFT code", "known_error": "In our tests on over 100 crystals, our DFT code's and VASP's mean charges of an element differed by 0.01 e in the median, and by about 0.3 e at most, in perchlorates, where our DFT code's match a calculation with all the electrons."}, "notes": ["A Bader charge is not an oxidation state: in a salt it's usually smaller, and in an alloy it also counts how the atoms share the space.", "Our own script averages the atoms' charges, and gives any maximum of the density on a bond between two like atoms of a non-metal or metalloid to those atoms.", "Electrons between the atoms, as in an electride, count as an atom's unless the density has a maximum there.", "The remaining notes are on the crystal's structure and ground state.", "r²SCAN+U can choose the wrong magnetic order, or give one to a crystal that really has none."], "caution": "The crystal's structure or ground state is in some doubt; see the notes after the results.", "structure": {"cell": {"a": 3.562, "b": 5.16, "c": 5.405, "alpha": 78.73, "beta": 76.14, "gamma": 69.4}, "sites": [["Ag", "1a", 0, 0, 0], ["Cr", "1h", 0.5, 0.5, 0.5], ["O", "1g", 0, 0.5, 0.5], ["F", "2i", 0.2801, 0.8305, 0.6534], ["F", "2i", 0.5177, 0.7135, 0.1706]], "relaxed_in": "r²SCAN+U (U = 1 eV on Cr)", "starting_structure": "a calculated one, made by putting other elements into a structure from the Materials Project or the Crystallography Open Database and relaxing it with the learned potential PET-OMat"}, "values": {"mean_charges_e": {"Ag": 1.24, "Cr": 2.23, "O": -0.83, "F": -0.66}, "mean_basin_volumes_Å3": {"Ag": 16.1, "Cr": 6.6, "O": 13.3, "F": 13.4}}, "ground_state": {"method": "r²SCAN+U", "program": "our DFT code", "energy_above_hull_meV_per_atom": 131, "magnetic_order": "ferrimagnetic"}, "notes_on_the_results": {"notes": ["The remaining notes are on the crystal's structure and ground state.", "The crystal comes out as a metal with its U, which suits insulators: a U favours moments, and an order of charges or orbitals that would open a gap can be missed."]}, "run_times": {"this_property": ["Our DFT code, r²SCAN+U single point with Bader charges (7 atoms, 1,152 k-points, spin-polarised): 93 s on 16 vCPUs (AMD EPYC)."]}}